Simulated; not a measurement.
{"formula": "CuS", "space_group": "Cmcm", "property": "Seebeck coefficient against doping and temperature", "of": {"carriers": "electrons"}, "method": {"name": "Boltzmann equation at a constant relaxation time, on HSE06's bands with spin–orbit coupling, as our own script fitted them to its levels and r²SCAN's", "program": "The DFT code and BoltzTraP2 26.3.1", "known_error": "In our tests on five undoped semimetals at 300 K, it had the wrong sign in two, and missed the measured coefficients by 8 to 79 μV/K, while it gave another, Fe₂VAl, a false gap of about 1 eV. In later tests with the DFT code on ScAs and WSi₂, whose bands overlap by over 1 eV, it had the right signs, and missed their small coefficients by up to 7 μV/K. Our only test on a doped crystal whose bands overlap by over 0.1 eV in r²SCAN was Cu₃SbSe₄, which is really a semiconductor, and there it missed measured coefficients by up to 370 μV/K. Our checks add no k-points between the lines that a note describes, so a value can occasionally be off by several times what they show, above all where many bands cross near an edge, as in a supercell."}, "notes": ["Each mass is that of one parabolic band with as many electrons and the same conductivity or Seebeck coefficient. Those are of the electrons alone, and count the undoped crystal's own among them. The Seebeck mass is null where no such band was found.", "The values without an axis are for grains of all orientations side by side.", "While one sign of carrier conducts, the coefficient depends on how the relaxation time changes with energy, and not on its length. The second set of values has scattering in proportion to the density of states, which in doped crystals missed measurements by more, nearly always falling short, and sometimes had the wrong sign. Among undoped semimetals it had the measured sign in CoSi, NbP, NbAs, TaAs and ScAs, but on r²SCAN's bands not in Fe₂VAl.", "Doping only moves the Fermi level in the static crystal's bands, which is crude at 10²¹ per cm³. Phonon drag and polarons are left out, and whether the crystal can be so doped or so heated isn't calculated.", "The remaining notes are on the crystal's structure and ground state.", "A real form can lie above another if it is made at high pressure or temperature. DFT can also misrank two forms, as r²SCAN puts rutile above anatase, and hcp Co above bcc."], "caution": "Some of these results are doubtful; see the notes after them.", "values": {"net_doping_per_cm3": [1e+18, 1e+19, 1e+20, 1e+21], "seebeck_coefficient_microvolt_per_K": {"300 K": [5, 5, 5, 7], "600 K": [10, 10, 11, 14], "900 K": [16, 16, 17, 20]}, "seebeck_coefficient_with_scattering_by_density_of_states_microvolt_per_K": {"300 K": [-1, -1, -1, 2], "600 K": [-2, -2, -1, 4], "900 K": [-1, -1, -1, 5]}, "seebeck_coefficient_by_axis_microvolt_per_K": {"a": {"300 K": [5, 5, 5, 7], "600 K": [10, 10, 11, 14], "900 K": [16, 16, 17, 21]}, "b": {"300 K": [5, 5, 5, 7], "600 K": [10, 10, 11, 14], "900 K": [16, 16, 17, 21]}, "c": {"300 K": [4, 4, 4, 5], "600 K": [7, 7, 7, 8], "900 K": [13, 13, 13, 13]}}, "conductivity_over_relaxation_time_1e18_per_ohm_m_s": {"300 K": [280, 280, 280, 260], "600 K": [270, 270, 270, 260], "900 K": [270, 270, 270, 250]}, "conductivity_over_relaxation_time_by_axis_1e18_per_ohm_m_s": {"a": {"300 K": [400, 400, 400, 380], "600 K": [400, 400, 390, 370], "900 K": [390, 390, 390, 370]}, "b": {"300 K": [400, 400, 390, 370], "600 K": [390, 390, 390, 370], "900 K": [390, 390, 380, 360]}, "c": {"300 K": [36, 36, 36, 35], "600 K": [36, 36, 36, 35], "900 K": [36, 36, 36, 34]}}, "undoped_seebeck_coefficient_microvolt_per_K": {"300 K": 5, "600 K": 10, "900 K": 16}, "undoped_seebeck_coefficient_with_scattering_by_density_of_states_microvolt_per_K": {"300 K": -1, "600 K": -2, "900 K": -1}, "undoped_seebeck_coefficient_by_axis_microvolt_per_K": {"a": {"300 K": 5, "600 K": 10, "900 K": 16}, "b": {"300 K": 5, "600 K": 10, "900 K": 16}, "c": {"300 K": 4, "600 K": 7, "900 K": 13}}, "undoped_conductivity_over_relaxation_time_1e18_per_ohm_m_s": {"300 K": 280, "600 K": 270, "900 K": 270}, "undoped_conductivity_over_relaxation_time_by_axis_1e18_per_ohm_m_s": {"a": {"300 K": 400, "600 K": 400, "900 K": 390}, "b": {"300 K": 400, "600 K": 390, "900 K": 390}, "c": {"300 K": 36, "600 K": 36, "900 K": 36}}, "undoped_carriers_of_each_sign_per_cm3": {"300 K": 6.9e+21, "600 K": 6.9e+21, "900 K": 6.9e+21}, "fermi_level_above_the_conduction_band_bottom_eV": {"300 K": [1.0, 1.0, 1.01, 1.08], "600 K": [1.01, 1.01, 1.01, 1.08], "900 K": [1.01, 1.01, 1.02, 1.08]}, "conductivity_mass_in_electron_masses": {"300 K": [3.9, 3.9, 3.9, 4.2], "600 K": [3.9, 3.9, 3.9, 4.3], "900 K": [3.9, 3.9, 4.0, 4.3]}, "seebeck_mass_in_electron_masses": {"300 K": [null, null, null, null], "600 K": [null, null, null, null], "900 K": [null, null, null, null]}, "overlap_of_these_bands_eV": 2.17}, "structure": {"cell": {"a": 3.76, "b": 6.549, "c": 16.327}, "sites": [["Cu", "4c", 0, 0.1372, 0.25], ["Cu", "8f", 0, 0.1627, 0.6072], ["S", "4c", 0, 0.8055, 0.25], ["S", "8f", 0, 0.4967, 0.5644]], "relaxed_in": "r²SCAN", "starting_structure": "a measured one from the Crystallography Open Database"}, "ground_state": {"method": "r²SCAN", "program": "dft", "energy_above_hull_meV_per_atom": 8, "magnetic_order": "none"}, "notes_on_the_results": {"notes": ["The bands are r²SCAN's, corrected by a fit to HSE06's own levels at 51 k-points. Near the edges the fit misses a point that is left out of it by about 16 meV, on average.", "The bands have an overlap of 2.17 eV. A narrow gap or an overlap can change much with the method, and these results with it. HSE06 was made self-consistent on a thin k-mesh, which can widen a narrow gap by about 0.05 eV.", "The sums count the calculated bands' states within 1.2 eV of the band edges, with BoltzTraP2's limit on the Fermi function's argument (fd._FD_XMAX) set to 60. For the second set, our script finds the mean squared velocity at each energy in bins of 0.005 meV, on up to eight randomly shifted k-meshes.", "BoltzTraP2 interpolated the bands from 3,335 k-points that symmetry leaves distinct, and misses further points in and around the overlap by about 4 meV. The crystal's lattice planes lie up to 16.3 Å apart, so each k-point near a band edge was put on a line of 16 across the zone, at right angles to those planes. As a check, the sums were repeated with lines of half as many, and with a Fourier series that is smoother from one line to the next, and on a coarser mesh of the interpolated bands, each time with other random shifts. That changes the given tables of Seebeck coefficients and conductivities by 5% or less, with a coefficient's size taken as at least 86 μV/K and at most 500.", "If the real crystal has a gap, even HSE06 may leave it too narrow or closed, since the structure was relaxed without one, which can move the bonds that set it.", "The undoped crystal's own electrons and holes change the coefficient by 10 μV/K or more up to 10²¹ per cm³ at 300 K, up to 10²¹ at 600 K and up to 10²¹ at 900 K, and the second set's often at heavier doping and lower temperature too. Those values, of which some even have their sign reversed, hang on the overlap, and on giving electrons and holes the same relaxation time.", "The undoped values hang on the overlap, and the coefficient above all on the assumption that electrons and holes have the same relaxation time. At 300, 600 and 900 K the two sets disagree even in its sign, so the bands alone don't settle it.", "No doping that was calculated gives the coefficient the carriers' own sign, so they have no power factor.", "The remaining notes are on the crystal's structure and ground state.", "The crystal lies 8 meV per atom above another structure of this formula, one from our own calculations in space group R-3m."]}, "run_times": {"this_property": ["r²SCAN+SOC single point with band energies, 39 runs (12 atoms, 363 k-points): from 29 s (bands at 9 k-points) to 4.5 min (bands at 102 k-points) on 16 vCPUs, summing to 48 min.", "Gaussian-process model of a hybrid's correction to the bands, 4 runs: 1 to 2 s each on 4 vCPUs (AMD EPYC), summing to 7 s.", "HSE06+SOC single point with band energies, 4 runs (12 atoms, 25 k-points, light settings): from 7.9 min (bands at 9 k-points) to 12 min (bands at 12 k-points) on 16 vCPUs (AMD EPYC), summing to 37 min.", "BoltzTraP2, band interpolation and Boltzmann transport, 2 runs (12 atoms, 18 bands, 3,335 irreducible k-points): 2.9 to 3.2 min each on 16 vCPUs (AMD EPYC).", "BoltzTraP2, band interpolation and Boltzmann transport, 2 runs (12 atoms, 18 bands): 2.5 min (2,401 irreducible k-points) and 3.8 min (3,335 irreducible k-points) on 4 vCPUs (AMD EPYC).", "Together these used 25 vCPU-hours."]}}